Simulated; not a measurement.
{"fragment": "AlH3", "formula": "AlH3", "face": "Rh(111)", "about": "Part of a network of reactions for the thermal atomic layer deposition of Rh on itself. The slab was cut from the crystal at rev-vdW-DF2's lattice (a = 3.811 Å), and is 6.6 Å thick, with its lowest 50% of atoms held. In rev-vdW-DF2's tests of this slab with Cl, CO and an adatom, a finer k-mesh than the energies' moved an energy of adsorption by up to 0.01 eV (0.6%), a wider cell (where the site was the same) by 0.04 eV (2.1%), and more held layers by 0.06 eV (3.0%), where the percentages are of those energies' mean size. The clean slab has no moment in rev-vdW-DF2, but r²SCAN+rVV10 has a magnetic state that is 3 meV an atom lower, which isn't used.", "method": "Plane-wave PAW DFT. rev-vdW-DF2 made the structures and vibrations, from starts that learned potentials proposed, and r²SCAN+rVV10, optB88-vdW and RPBE are single points on those structures. optB88-vdW is close kin to rev-vdW-DF2, so their agreement shows little, and RPBE has no dispersion, so it binds large fragments too weakly. A star marks what is adsorbed. Each fragment is alone in its cell on a clean face, where a film that grows is crowded and rough. Energies are electronic, with no zero-point energy unless they say so. The slab is Rh64, with its lowest 32 atoms held, in a cell of 1.01 nm² by 22.5 Å, with a dipole correction. Its k-mesh is 2×2 shifted for structures and 3×3 shifted for energies, which are extrapolated from a Gaussian smearing of 0.2 eV. Each energy had a search for lower electronic states. rev-vdW-DF2's also tested for a magnet, and the other methods have spin only where it found one. Free molecules and solids were relaxed in rev-vdW-DF2 too, in cells and meshes of their own, and each method has one cutoff for them and the slab. Atoms count as bonded within 1.22 times the sum of their covalent radii plus 0.1 Å, and hollows of different stacking aren't told apart. Wavenumbers are with the slab held still, so by the reduced mass the stretch of a bond to one of its atoms is too low, by up to about half where that atom is much the lighter.", "search": "The learned potential PET-MAD relaxed 32 starts, which were made by docking it at random sites. It then tried 16 changes to the lowest. Another learned potential relaxed 96 more starts. DFT relaxed 5 of the proposed structures.", "known_errors": ["Against 9 binding energies of H, O and small molecules on Ru, Rh and Ir, derived from measurements, the mean absolute error was 0.33 eV (29% of the mean size) in rev-vdW-DF2, 0.49 (43%) in r²SCAN+rVV10, 0.33 (29%) in optB88-vdW and 0.29 (25%) in RPBE. In rev-vdW-DF2, all of them were too strong. RPBE's error is mostly that of NH₃ and two alkanes, which it binds too weakly or not at all. In rev-vdW-DF2, 7 differences between them of over 0.2 eV (0.61 on average) were 25% off, and 100% had the right sign. So rev-vdW-DF2 missed our pass mark (0.2 eV and 25%, with differences under 50% off and 85% right in sign). Trends between faces are barely tested. No measured case had a halogen, a precursor or a large ligand, or was on Mo or a compound.", "In all 26 whole reactions that were checked against tabulated enthalpies (of metal halides, carbonyls and RuO₄), all four methods put the way from the gaseous precursor to the film too far uphill, by a mean 1.6 to 1.9 eV a molecule (47% to 57% of the mean size). Their spread doesn't show this error, and how it's shared among the steps is unknown.", "A random 75 early fragments were searched again, about three times as hard and from another seed. In rev-vdW-DF2 that found a state over 0.1 eV lower (3% of a mean formation energy) in 6 of them, by at most 0.8 eV. The larger ones among them had had about 50 to 65 starts on PET-MAD, where later ones have 112."], "first_starts_that_became_something_else_on_PET-MAD": {"AlH* + 2 H*": 12, "Al* + 3 H*": 12, "AlH2* + H*": 4}, "adsorption_energy_eV": {"reaction": "AlH3(g) → AlH3*", "rev-vdW-DF2": -3.74, "r²SCAN+rVV10": -4.24, "optB88-vdW": -3.59, "RPBE": -3.1, "range": "1.14 eV, 31% of their mean size (0.65 eV without RPBE)", "signs": "agree"}, "formation_energy_eV": {"reaction": "Al(solid) + 1.5 H2(g) → AlH3*", "rev-vdW-DF2": -2.36, "r²SCAN+rVV10": -2.69, "optB88-vdW": -2.38, "RPBE": -1.8, "range": "0.89 eV, 39% of their mean size (0.33 eV without RPBE)", "signs": "agree"}, "desorption": {"about": "Whole, by detailed balance with an ideal gas, assuming that every collision sticks with no barrier, on 15 sites a nm². It may react sooner. The adsorbate's atoms vibrate harmonically on a rigid slab, with imaginary modes and those under 50 cm⁻¹ raised to that, which understates the entropy of what is loosely bound.", "°C": [200, 300, 400], "rev-vdW-DF2_zero_point_change_on_adsorbing_eV": 0.06, "free_energy_of_adsorption_at_10_Pa_eV": {"rev-vdW-DF2": [-2.56, -2.33, -2.1], "r²SCAN+rVV10": [-3.06, -2.83, -2.6], "optB88-vdW": [-2.41, -2.18, -1.95], "RPBE": [-1.92, -1.68, -1.46]}, "log10_rate_constant_per_s": {"rev-vdW-DF2": [-23.1, -16.4, -11.6], "r²SCAN+rVV10": [-28.4, -20.7, -15.3], "optB88-vdW": [-21.5, -15.0, -10.5], "RPBE": [-16.3, -10.7, -6.8], "range": [12.1, 10.0, 8.5], "range_without_RPBE": [6.9, 5.7, 4.8]}}, "in_rev-vdW-DF2": {"bonded": "Al to 3 Rh; H to 1 Rh (×2)", "bonds_to_the_slab_Å": {"Al1–Rh(s)": [2.47, 2.47, 2.48], "H2–Rh(s)": [1.61], "H4–Rh(s)": [1.61]}, "own_bonds_Å": {"Al1–H2": 2.03, "Al1–H3": 1.58, "Al1–H4": 2.03}, "bader_charge_e": 0.91, "bader_charges_e": {"Al1": 2.05, "H2": -0.24, "H3": -0.68, "H4": -0.24}, "work_function_eV": {"clean": 5.43, "with_it": 5.38}, "d_band_centre_of_the_bonded_atoms_when_clean_eV": -1.77, "largest_move_of_a_slab_atom_Å": 0.13, "wavenumbers_cm-1": "155 162 281 287 323 415 461 565 587 1832 1837 1893", "poses_and_their_eV_above_it_on_the_structures_mesh": [["Al to 3 Rh; H to 1 Rh (×2)", 0.0], ["Al to 3 Rh; H to 1 Rh (×2)", 0.05], ["Al to 3 Rh; H to 1 Rh (×3)", 0.36], ["Al to 3 Rh; H to 1 Rh (×3)", 0.44]], "structure_Å": "Al1 0.00 0.00 1.95; H2 -1.82 -0.85 1.68; H3 0.14 -0.08 3.53; H4 -0.18 2.00 1.68; Rh(s) 1.34 -0.78 0.02; Rh(s) -0.06 1.64 0.11; Rh(s) -1.45 -0.77 0.11"}, "run_times": ["a search for a fragment's poses with the learned potential PET-MAD (68 atoms): 220 s on 16 vCPUs (Intel Xeon).", "relaxations with a learned potential, and not DFT (68 atoms): 13 s on one shared H100.", "rev-vdW-DF2 relaxation of a slab, 6 runs (64 to 68 atoms): 27 to 158 s each on 16 vCPUs (AMD EPYC, Intel Xeon).", "rev-vdW-DF2 single point on a slab, with a search for lower electronic states, 3 runs (64 to 68 atoms): 21 to 411 s each on 16 vCPUs (AMD EPYC).", "r²SCAN+rVV10 single point on a slab, with a search for lower electronic states, 2 runs (64 to 68 atoms): 103 to 130 s each on 16 vCPUs (AMD EPYC).", "optB88-vdW single point on a slab, with a search for lower electronic states, 2 runs (64 to 68 atoms): 43 to 65 s each on 16 vCPUs (AMD EPYC).", "RPBE single point on a slab, with a search for lower electronic states, 2 runs (64 to 68 atoms): 26 to 119 s each on 16 vCPUs (AMD EPYC, Intel Xeon).", "rev-vdW-DF2 force constants of an adsorbate by finite differences in the DFT code (68 atoms): 635 s on 16 vCPUs (Intel Xeon)."]}